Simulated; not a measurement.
{"formula": "IrTe2", "space_group": "P-1", "property": "Mössbauer parameters", "of": {"nucleus": "193Ir"}, "method": {"name": "r²SCAN+rVV10", "program": "dft", "known_error": "These runs use's own PAW data, which differ from the ground state's."}, "notes": ["Spin–orbit coupling is left out, which can move the gradients at and beside Ir and Te. In our tests it moved some heavy elements' by next to nothing, and Bi's in Bi₂Se₃ by over half.", "The remaining notes are on the crystal's structure and ground state.", "A real form can lie above another if it is made at high pressure or temperature. DFT can also misrank two forms, as r²SCAN puts rutile above anatase, and hcp Co above bcc."], "caution": "Some of these results are doubtful; see the notes after them.", "structure": {"cell": {"a": 3.971, "b": 6.71, "c": 14.524, "alpha": 97.97, "beta": 92.49, "gamma": 106.97}, "sites": [["Ir", "1a", 0, 0, 0], ["Ir", "2i", 0.1409, 0.4299, 0.5885], ["Ir", "2i", 0.4262, 0.7881, 0.2036], ["Te", "2i", 0.0528, 0.0542, 0.1841], ["Te", "2i", 0.2009, 0.4761, 0.7766], ["Te", "2i", 0.218, 0.3027, 0.4117], ["Te", "2i", 0.3693, 0.7314, 0.0179], ["Te", "2i", 0.4815, 0.8397, 0.3872]], "relaxed_in": "r²SCAN+rVV10", "starting_structure": "a calculated one from the Materials Project"}, "values": {"sites": {"Ir1": {"isomer_shift_mm_per_s": -0.35, "quadrupole_splitting_mm_per_s": 1.2, "Vzz_1e21_V_per_m2": 7.36, "asymmetry": 0.61, "Vzz_axis": "at 72° to its shortest bond (to Te)"}, "Ir2": {"isomer_shift_mm_per_s": -0.41, "quadrupole_splitting_mm_per_s": -2.49, "Vzz_1e21_V_per_m2": -15.7, "asymmetry": 0.4, "Vzz_axis": "towards a neighbouring Te"}, "Ir3": {"isomer_shift_mm_per_s": -0.37, "quadrupole_splitting_mm_per_s": 1.48, "Vzz_1e21_V_per_m2": 9.33, "asymmetry": 0.44, "Vzz_axis": "at 63° to its shortest bond (to Te)"}}, "mean_isomer_shift_mm_per_s": -0.38}, "ground_state": {"method": "r²SCAN+rVV10", "program": "dft", "energy_above_hull_meV_per_atom": 32, "magnetic_order": "none"}, "notes_on_the_results": {"notes": ["The parameters are for atoms at rest. Velocities are for the γ ray of 73 keV. The splitting has the sign of eQVzz, for the ground level's tabulated quadrupole moment Q of +751 mb (Stone, IAEA, INDC(NDS)-0833, 2021). A site's number counts its element's sites in the structure's order.", "At Ir1, a coarser mesh of k-points changes the quadrupole splitting by 0.06 mm/s.", "By Löwdin's projections in the DFT code, Ir1's d orbitals hold 8.15 electrons, and dxy + dx²−y² − (dxz + dyz)/2 − dz² is +0.02, with z along the axis of Vzz; Ir2's d orbitals hold 8.10 electrons, and dxy + dx²−y² − (dxz + dyz)/2 − dz² is −0.11, with z along the axis of Vzz; Ir3's d orbitals hold 8.14 electrons, and dxy + dx²−y² − (dxz + dyz)/2 − dz² is −0.02, with z along the axis of Vzz. These counts move charge from anions to cations, so they compare only between sites with like neighbours, and to about 0.03 electron. A positive imbalance makes Vzz more positive, but uneven p orbitals, which aren't counted, often outweigh it.", "The isomer shift is against Ir metal, from the density at the nucleus by a straight line that is fitted to the measured shifts of 7 sites. So few sites make the known error itself unsure, and five of them are complex ions, which we calculated in salts of our own choice.", "The remaining notes are on the crystal's structure and ground state.", "The crystal lies 32 meV per atom above another structure of this formula, one from the Materials Project in space group C2/m."]}, "run_times": {"this_property": ["r²SCAN+rVV10 single point with electric field gradients (15 atoms, 624 k-points): 4.1 min on 16 vCPUs (Intel Xeon).", "r²SCAN+rVV10 single point with electric field gradients on a coarser k-mesh as a check (15 atoms, 280 k-points): 1.8 min on 16 vCPUs (Intel Xeon).", "r²SCAN+rVV10 single point (15 atoms, 280 k-points): 59 s on 16 vCPUs (AMD EPYC).", "Together these used 1.8 vCPU-hours."]}}